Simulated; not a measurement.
{"formula": "CdSe", "space_group": "P6_3mc", "property": "the optical frequencies, with the atoms that move in each", "method": {"name": "lattice dynamics at Γ, starting from the crystal as relaxed in r²SCANh", "program": "our DFT code", "run_in": "r²SCANh", "as_run": ["Our DFT code calculated the vibrations at Γ by perturbation theory in r²SCANh, for the relaxed crystal."], "in_general": "The harmonic frequencies at the zone centre of the primitive cell are calculated in the ground state's own method and magnetic order, for a metal or an insulator. They leave out the longitudinal shift, anharmonicity and the rest of the zone, so they can't show that a crystal is stable. Against 15 or more crystals' measurements, r²SCAN's and HSE06's highest frequency was typically 2 or 3% off, more if soft. Our DFT code gives the force constants, or VASP the forces on displaced atoms, from which our own scripts take them. The scripts impose the crystal's symmetry and the acoustic sum rule, and find the modes."}, "notes": ["Our DFT code calculated the vibrations at Γ by perturbation theory in r²SCANh, for the relaxed crystal."], "values": {"lowest_optical_vibration_at_Γ_in_cm⁻¹": 35, "highest_vibration_at_Γ_without_the_longitudinal_shift_in_cm⁻¹": 187}, "structure": {"cell": {"a": 4.335, "c": 7.062}, "sites": [["Cd", "2b", "1/3", "2/3", 0], ["Se", "2b", "1/3", "2/3", 0.3761]], "relaxed_in": "r²SCANh", "starting_structure": "a measured one from the Crystallography Open Database"}, "notes_on_the_results": {"notes": ["Optical vibrations at Γ in cm⁻¹, each with the element that has the largest share of its kinetic energy: 35 (×2, 65% Cd), 123 (87% Cd), 162 (59% Se), 166 (×2, 59% Se), 170 (×2, 65% Se), 187 (87% Se). In a polar crystal these are the transverse frequencies.", "Each element's frequency in cm⁻¹, if one of its atoms moved in every primitive cell, all in step, with the other atoms held, as a root mean square over sites and directions: Cd 110 and Se 141. The root mean square of all the frequencies at Γ, with the three acoustic ones as zero, is 126 cm⁻¹."]}, "run_times": {"this_calculation": ["Our DFT code, r²SCANh DFPT Γ-point phonons with their ground state (4 atoms, 245 k-points): 3.5 min on 32 vCPUs (Intel Xeon)."]}}